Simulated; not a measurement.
{"material": "amorphous Al₀.₆Zr₀.₄O₁.₇ on monolayer MoSe₂", "family": "amorphous insulators on monolayer channels", "design": {"channel": "MoSe2", "host": "Al", "guest": "Zr", "share": 0.4, "nitrogen": 0}, "what": "one periodic stack of amorphous Al₀.₆Zr₀.₄O₁.₇ and monolayer MoSe₂, with two interfaces", "formula": "Al30Mo12Zr20H8O89Se24", "method": "A stack is periodic, with one perfect trigonal prismatic sheet of 12 formula units between the two faces of a film of the insulator. The film was melted and quenched alone by the learned potential PET-MAD, with every mass set to 25 u, and four hydrogens on each face, which extra anions balance (two H₂O in an oxide). Restraints kept it within 21 Å, the anions apart, and each hydrogen on an anion near its face. That potential, with D3's dispersion, laid the sheet on the film and set the stack's height. Then r²SCAN+rVV10 relaxed its atoms for up to about eight steps at Γ, and r²SCAN at one other k-point lined up the sheet and the film's middle by the potentials at their atoms. The insulator's edges are medians over 6 cells of the glass alone, which PET-MAD quenched and r²SCAN relaxed. They are from PBE0 with 1/ε∞ of exact exchange, in one snapshot of PET-MAD's zero-point and 300 K vibrations. The sheet is cut from the 2H crystal, as r²SCAN+rVV10 relaxes that. Its edges are the free sheet's in HSE06, each moved as spin–orbit coupling moves r²SCAN's. The code is our DFT code, but for the crystal, the spin–orbit shifts and the glass's ε∞, which are VASP's.", "check_against_measurements": {"summary": "This method failed its check, against 20 barriers for holes by photoemission on MoS₂ and WS₂ of one or more layers. A change of insulator was 1.31 eV off (root mean square), where 0.5 was allowed and predicting no change gives 1.28. The values were 1.0 eV off, and the worst, one each of TiO₂ and ZnO, 2.5 eV. Three changes of channel on silica were 0.95 eV off, against 0.57. Six conduction edges by internal photoemission were from 0.4 eV too low to 1.4 eV too high. These figures are from before hydrogen was tethered to the anions in the melt. The channel's gap, which the barrier for electrons subtracts, is unchecked, as are the density, the permittivity and the bonds.", "properties": {}}, "caveats": ["The barriers rest on the dipoles of the film's faces, which the potential and the assumed amount of hydrogen set, and the standard errors leave that out. The potential feels no long-range field, and nothing keeps a film unpolarised. So a stack's barriers are for the film's middle, between faces whose own can differ by 2 eV. An insulator that is grown on a sheet may meet it quite differently, and its screening of the sheet's gap isn't included.", "A stack has a gap if r²SCAN gives it over 0.3 eV at its one k-point. The others are averaged in, and the mean is unsound if they are the majority.", "By our own rule, a cell is partly crystallised if its cations' strongest Bragg peak is over half a perfect crystal's. Glassy ones have 0.15 to 0.4 of it, and some lie between.", "The hybrid's gaps of these glasses can miss those of real films by about 2 eV either way. Silica's is 9.9 eV against a measured 8.9 (Afanas'ev and Stesmans, 2000).", "The quick quench leaves defects in some films, such as molecules of water, or silicon with under four anions."], "this_stack": {"electron_barrier_ev": 2.111, "hole_barrier_ev": 2.728, "r2scan_gap_at_one_k_point_ev": 1.975}, "mean_of_all_stacks": {"electron_barrier_ev": 1.943, "hole_barrier_ev": 2.895, "percent_with_a_gap": 100.0}, "partly_crystallised": false, "strongest_bragg_peak_of_the_cations": 0.167, "closest_pair_across_without_hydrogen": {"atoms": "Se–O", "angstrom": 2.85}, "hydrogens_on_no_anion": 0, "oxygens_with_two_or_more_hydrogens": 0, "quench_ps": 14.1, "structure_from_learned_potential": {"lattice_angstrom": [[11.46, 0.0, 0.0], [-5.73, 9.924, 0.0], [0.0, 0.0, 24.837]], "sites_fractional": [["Mo", 0.1699, 0.6566, 0.0666], ["Se", 0.8346, 0.3222, 0.001], ["Se", 0.8353, 0.3239, 0.1348], ["Mo", 0.3362, 0.9893, 0.0681], ["Se", 0.0021, 0.6572, 0.0006], ["Se", 0.0029, 0.656, 0.1327], ["Mo", 0.1691, 0.1561, 0.0682], ["Se", 0.8334, 0.8215, 0.0036], ["Se", 0.8357, 0.8218, 0.1366], ["Mo", 0.3366, 0.4888, 0.0669], ["Se", 0.9994, 0.1542, 0.0033], ["Se", 0.0033, 0.1576, 0.1354], ["Mo", 0.5021, 0.8224, 0.0686], ["Se", 0.1686, 0.4881, 0.0006], ["Se", 0.1706, 0.4896, 0.1329], ["Mo", 0.5013, 0.3215, 0.0674], ["Se", 0.1692, 0.9894, 0.0019], ["Se", 0.1695, 0.99, 0.1348], ["Mo", 0.6686, 0.6544, 0.0698], ["Se", 0.3346, 0.3213, 0.0004], ["Se", 0.3358, 0.3232, 0.1343], ["Mo", 0.8346, 0.9885, 0.0701], ["Se", 0.5062, 0.6575, 0.0025], ["Se", 0.4998, 0.6542, 0.1348], ["Mo", 0.6684, 0.1565, 0.0685], ["Se", 0.3377, 0.8233, 0.0007], ["Se", 0.3339, 0.8215, 0.1345], ["Mo", 0.8346, 0.4887, 0.0674], ["Se", 0.5024, 0.1552, 0.0012], ["Se", 0.5013, 0.1563, 0.1345], ["Mo", 0.0024, 0.8232, 0.0684], ["Se", 0.6683, 0.4902, 0.0011], ["Se", 0.6667, 0.4851, 0.1345], ["Mo", 0.0011, 0.3226, 0.0681], ["Se", 0.6703, 0.9896, 0.003], ["Se", 0.6673, 0.9897, 0.1358], ["O", 0.3057, 0.0288, 0.6211], ["O", 0.6238, 0.8057, 0.7794], ["O", 0.0663, 0.9768, 0.6314], ["O", 0.3467, 0.0007, 0.4177], ["Al", 0.9607, 0.8986, 0.6879], ["Zr", 0.1875, 0.3176, 0.4499], ["Al", 0.9675, 0.7494, 0.3838], ["O", 0.4274, 0.7233, 0.5158], ["Zr", 0.0667, 0.5443, 0.591], ["O", 0.6263, 0.8997, 0.8717], ["O", 0.7278, 0.3982, 0.3187], ["Al", 0.9874, 0.4537, 0.7119], ["Al", 0.5754, 0.8716, 0.723], ["O", 0.5772, 0.3874, 0.5336], ["O", 0.8712, 0.4422, 0.5489], ["O", 0.5746, 0.7555, 0.3783], ["Al", 0.3818, 0.578, 0.5542], ["O", 0.4981, 0.0985, 0.507], ["O", 0.8036, 0.6551, 0.5457], ["Zr", 0.9595, 0.9976, 0.3554], ["O", 0.7551, 0.1479, 0.6595], ["Al", 0.605, 0.9272, 0.3708], ["O", 0.114, 0.1022, 0.8148], ["Zr", 0.4945, 0.4152, 0.4677], ["O", 0.1125, 0.2852, 0.8929], ["O", 0.5819, 0.9529, 0.5469], ["O", 0.2678, 0.0566, 0.5254], ["Zr", 0.7362, 0.6919, 0.2765], ["O", 0.4888, 0.3469, 0.7517], ["O", 0.1015, 0.9253, 0.3769], ["Al", 0.1509, 0.5112, 0.2922], ["O", 0.1732, 0.8896, 0.8643], ["O", 0.3724, 0.1821, 0.8394], ["O", 0.2727, 0.244, 0.5937], ["Zr", 0.5286, 0.6717, 0.8449], ["O", 0.6982, 0.6836, 0.8666], ["O", 0.2844, 0.6489, 0.3248], ["O", 0.7818, 0.6316, 0.7622], ["O", 0.9382, 0.6573, 0.8374], ["Al", 0.8439, 0.8137, 0.5266], ["Al", 0.6101, 0.8156, 0.5438], ["Al", 0.7201, 0.9656, 0.8123], ["O", 0.0184, 0.9067, 0.5106], ["O", 0.8329, 0.7463, 0.6615], ["O", 0.0762, 0.1185, 0.4255], ["O", 0.5657, 0.3278, 0.4063], ["O", 0.6034, 0.5651, 0.6767], ["Zr", 0.9263, 0.3227, 0.5029], ["O", 0.3799, 0.0612, 0.7452], ["Al", 0.2314, 0.1277, 0.6506], ["Zr", 0.4121, 0.8829, 0.4908], ["O", 0.3221, 0.431, 0.6894], ["O", 0.3189, 0.2383, 0.4544], ["O", 0.9079, 0.0168, 0.7041], ["Zr", 0.4303, 0.1882, 0.5723], ["O", 0.0039, 0.3175, 0.426], ["Zr", 0.0429, 0.1724, 0.7541], ["O", 0.0907, 0.2866, 0.5218], ["O", 0.333, 0.4544, 0.397], ["O", 0.6599, 0.8646, 0.6658], ["Al", 0.7702, 0.5798, 0.692], ["O", 0.5581, 0.7063, 0.2648], ["O", 0.9377, 0.4052, 0.644], ["Zr", 0.8943, 0.2324, 0.3596], ["O", 0.9278, 0.5672, 0.7175], ["Al", 0.4971, 0.2145, 0.7187], ["O", 0.0734, 0.7109, 0.3301], ["O", 0.9828, 0.4141, 0.3169], ["Al", 0.1651, 0.3119, 0.5884], ["O", 0.2141, 0.8057, 0.5164], ["O", 0.6211, 0.213, 0.5918], ["O", 0.4654, 0.9117, 0.3334], ["Al", 0.7539, 0.1838, 0.7285], ["O", 0.1637, 0.556, 0.7127], ["O", 0.3351, 0.6209, 0.7885], ["Zr", 0.4239, 0.582, 0.3376], ["O", 0.1614, 0.754, 0.7821], ["O", 0.9753, 0.9776, 0.9086], ["Al", 0.0228, 0.1204, 0.8692], ["O", 0.5591, 0.9623, 0.4337], ["Al", 0.2729, 0.7135, 0.749], ["Zr", 0.9183, 0.555, 0.2912], ["O", 0.5676, 0.5266, 0.3177], ["Al", 0.7476, 0.3073, 0.6409], ["O", 0.8739, 0.8753, 0.291], ["Al", 0.6591, 0.1292, 0.5393], ["O", 0.2746, 0.7347, 0.4283], ["O", 0.7345, 0.2271, 0.474], ["Zr", 0.2167, 0.012, 0.7842], ["O", 0.7006, 0.7982, 0.4878], ["O", 0.3632, 0.4573, 0.5051], ["O", 0.2284, 0.4949, 0.5915], ["O", 0.2469, 0.4304, 0.2841], ["O", 0.8908, 0.0855, 0.8204], ["O", 0.7838, 0.8845, 0.5782], ["O", 0.3838, 0.62, 0.8997], ["O", 0.0944, 0.5262, 0.5066], ["O", 0.4104, 0.8222, 0.7136], ["O", 0.9225, 0.2941, 0.7441], ["O", 0.8334, 0.6171, 0.2371], ["O", 0.1615, 0.3599, 0.7839], ["O", 0.1293, 0.5769, 0.87], ["O", 0.6463, 0.4213, 0.8457], ["O", 0.0184, 0.1829, 0.3241], ["O", 0.0841, 0.5679, 0.2399], ["O", 0.8594, 0.823, 0.4039], ["O", 0.0376, 0.2148, 0.6338], ["Al", 0.264, 0.4875, 0.7394], ["O", 0.1868, 0.1308, 0.7188], ["Zr", 0.5652, 0.1523, 0.4233], ["O", 0.4399, 0.2606, 0.6587], ["O", 0.7417, 0.4637, 0.6347], ["Al", 0.4604, 0.4138, 0.6913], ["O", 0.5435, 0.6655, 0.5864], ["Al", 0.9663, 0.6956, 0.7658], ["Al", 0.7569, 0.5882, 0.8329], ["Zr", 0.1823, 0.0281, 0.4519], ["Al", 0.1077, 0.7089, 0.8516], ["O", 0.7866, 0.0146, 0.3682], ["O", 0.4188, 0.466, 0.8331], ["Al", 0.6566, 0.4764, 0.3634], ["Zr", 0.2243, 0.4717, 0.8613], ["Al", 0.485, 0.3583, 0.8226], ["Al", 0.6907, 0.7422, 0.4225], ["Al", 0.1258, 0.6696, 0.4699], ["Al", 0.7483, 0.4931, 0.5639], ["O", 0.0931, 0.7159, 0.6107], ["Zr", 0.2799, 0.8256, 0.3607], ["O", 0.6626, 0.0338, 0.7613], ["Al", 0.6675, 0.7235, 0.641], ["O", 0.0353, 0.8657, 0.7434], ["O", 0.9976, 0.6712, 0.4365], ["O", 0.8205, 0.6303, 0.3429], ["O", 0.6935, 0.1804, 0.362], ["Zr", 0.1398, 0.8946, 0.5744], ["O", 0.6341, 0.5682, 0.422], ["O", 0.8306, 0.1693, 0.557], ["O", 0.6695, 0.2708, 0.7104], ["Zr", 0.8492, 0.0614, 0.6268], ["H", 0.5505, 0.7789, 0.2489], ["H", 0.1973, 0.3338, 0.2904], ["H", 0.1366, 0.6398, 0.215], ["H", 0.703, 0.3044, 0.328], ["H", 0.6434, 0.9348, 0.9078], ["H", 0.1222, 0.913, 0.8889], ["H", 0.3495, 0.1637, 0.8768], ["H", 0.8999, 0.8947, 0.8955]]}, "structure_after_r2scan": {"lattice_angstrom": [[11.46, 0.0, 0.0], [-5.73, 9.924, 0.0], [0.0, 0.0, 24.837]], "sites_fractional": [["Mo", 0.1566, 0.6325, 0.0684], ["Se", 0.8219, 0.2984, 0.0026], ["Se", 0.8223, 0.3004, 0.1372], ["Mo", 0.3221, 0.9649, 0.0699], ["Se", 0.9884, 0.6335, 0.002], ["Se", 0.9895, 0.6324, 0.1342], ["Mo", 0.1553, 0.1327, 0.0699], ["Se", 0.8198, 0.798, 0.0042], ["Se", 0.8216, 0.7984, 0.1386], ["Mo", 0.323, 0.465, 0.0687], ["Se", 0.9866, 0.1322, 0.0046], ["Se", 0.9899, 0.1337, 0.1376], ["Mo", 0.4883, 0.7978, 0.0701], ["Se", 0.1552, 0.4646, 0.0021], ["Se", 0.1577, 0.4659, 0.1354], ["Mo", 0.488, 0.2982, 0.0693], ["Se", 0.1557, 0.9659, 0.0032], ["Se", 0.1556, 0.966, 0.1368], ["Mo", 0.6557, 0.6313, 0.0714], ["Se", 0.3217, 0.2977, 0.0017], ["Se", 0.3224, 0.2994, 0.1363], ["Mo", 0.8221, 0.9651, 0.0715], ["Se", 0.4928, 0.6332, 0.0035], ["Se", 0.4863, 0.6298, 0.1368], ["Mo", 0.6557, 0.1331, 0.0703], ["Se", 0.3239, 0.7994, 0.002], ["Se", 0.3209, 0.7975, 0.1367], ["Mo", 0.8212, 0.4649, 0.0692], ["Se", 0.4889, 0.1314, 0.0028], ["Se", 0.4881, 0.1323, 0.1367], ["Mo", 0.9882, 0.7998, 0.07], ["Se", 0.6549, 0.4666, 0.0026], ["Se", 0.6538, 0.462, 0.1368], ["Mo", 0.9884, 0.2994, 0.0702], ["Se", 0.6566, 0.9657, 0.0044], ["Se", 0.654, 0.9653, 0.1375], ["O", 0.3097, 0.0351, 0.6204], ["O", 0.6233, 0.8097, 0.778], ["O", 0.0707, 0.9824, 0.6316], ["O", 0.3523, 0.0088, 0.4163], ["Al", 0.963, 0.9042, 0.6876], ["Zr", 0.1932, 0.3246, 0.4495], ["Al", 0.9741, 0.7577, 0.3832], ["O", 0.4319, 0.7301, 0.516], ["Zr", 0.0708, 0.5493, 0.5909], ["O", 0.6199, 0.902, 0.8699], ["O", 0.736, 0.406, 0.3193], ["Al", 0.9891, 0.4587, 0.7115], ["Al", 0.5749, 0.8758, 0.7219], ["O", 0.5809, 0.3956, 0.5328], ["O", 0.8739, 0.4481, 0.5485], ["O", 0.5809, 0.7628, 0.3782], ["Al", 0.3868, 0.5846, 0.5542], ["O", 0.5029, 0.1054, 0.5059], ["O", 0.8089, 0.6632, 0.5456], ["Zr", 0.9659, 0.0048, 0.3547], ["O", 0.7569, 0.1537, 0.6582], ["Al", 0.6114, 0.9347, 0.3703], ["O", 0.1108, 0.1028, 0.8149], ["Zr", 0.4996, 0.4243, 0.4661], ["O", 0.1113, 0.2847, 0.893], ["O", 0.5875, 0.9608, 0.5459], ["O", 0.273, 0.0638, 0.525], ["Zr", 0.7426, 0.699, 0.2745], ["O", 0.4913, 0.351, 0.7521], ["O", 0.1058, 0.934, 0.3762], ["Al", 0.1585, 0.5174, 0.2917], ["O", 0.1753, 0.8921, 0.8634], ["O", 0.3698, 0.1878, 0.8397], ["O", 0.2759, 0.2492, 0.5934], ["Zr", 0.5261, 0.6758, 0.8441], ["O", 0.6969, 0.6894, 0.865], ["O", 0.2905, 0.6533, 0.3257], ["O", 0.7829, 0.6357, 0.7617], ["O", 0.9382, 0.6615, 0.8372], ["Al", 0.8488, 0.8215, 0.5261], ["Al", 0.6154, 0.8231, 0.5436], ["Al", 0.7181, 0.9689, 0.8117], ["O", 0.0236, 0.9143, 0.5106], ["O", 0.834, 0.7521, 0.6612], ["O", 0.0831, 0.1264, 0.4252], ["O", 0.5704, 0.3355, 0.4053], ["O", 0.6043, 0.5691, 0.6772], ["Zr", 0.9304, 0.33, 0.5018], ["O", 0.3817, 0.0655, 0.746], ["Al", 0.2359, 0.1338, 0.651], ["Zr", 0.418, 0.8904, 0.4905], ["O", 0.3237, 0.4351, 0.6904], ["O", 0.3247, 0.2453, 0.4544], ["O", 0.9111, 0.0234, 0.7029], ["Zr", 0.4343, 0.1957, 0.5717], ["O", 0.0095, 0.3247, 0.4252], ["Zr", 0.0425, 0.1756, 0.7547], ["O", 0.0954, 0.2944, 0.521], ["O", 0.3468, 0.462, 0.3978], ["O", 0.661, 0.8693, 0.665], ["Al", 0.7723, 0.5847, 0.6916], ["O", 0.5641, 0.7135, 0.2647], ["O", 0.9394, 0.4113, 0.6435], ["Zr", 0.8991, 0.2395, 0.3587], ["O", 0.9296, 0.5725, 0.7168], ["Al", 0.499, 0.2184, 0.7192], ["O", 0.0809, 0.7201, 0.3304], ["O", 0.99, 0.4212, 0.3161], ["Al", 0.1694, 0.318, 0.5876], ["O", 0.2203, 0.8158, 0.5152], ["O", 0.6245, 0.2199, 0.5908], ["O", 0.472, 0.9177, 0.3323], ["Al", 0.7553, 0.1876, 0.7274], ["O", 0.1655, 0.5596, 0.712], ["O", 0.3348, 0.6262, 0.7886], ["Zr", 0.4321, 0.5887, 0.3372], ["O", 0.1592, 0.7545, 0.7814], ["O", 0.9712, 0.977, 0.9089], ["Al", 0.019, 0.1197, 0.8696], ["O", 0.5635, 0.9692, 0.4328], ["Al", 0.2729, 0.7175, 0.7483], ["Zr", 0.9264, 0.5625, 0.2909], ["O", 0.5765, 0.5349, 0.3173], ["Al", 0.7502, 0.3138, 0.6402], ["O", 0.8814, 0.8805, 0.2911], ["Al", 0.6635, 0.1372, 0.5381], ["O", 0.2799, 0.7424, 0.428], ["O", 0.7393, 0.2351, 0.4727], ["Zr", 0.2175, 0.0165, 0.7847], ["O", 0.7045, 0.8037, 0.4873], ["O", 0.3675, 0.4637, 0.5052], ["O", 0.2329, 0.5006, 0.5912], ["O", 0.2562, 0.4383, 0.2841], ["O", 0.8889, 0.0881, 0.8201], ["O", 0.7902, 0.8956, 0.5765], ["O", 0.382, 0.6217, 0.8995], ["O", 0.0981, 0.5345, 0.5067], ["O", 0.4094, 0.8254, 0.7121], ["O", 0.9239, 0.2979, 0.7425], ["O", 0.8377, 0.6198, 0.237], ["O", 0.1603, 0.3633, 0.7841], ["O", 0.1274, 0.5781, 0.8697], ["O", 0.6463, 0.4275, 0.846], ["O", 0.0233, 0.19, 0.3241], ["O", 0.0951, 0.58, 0.2408], ["O", 0.8657, 0.8309, 0.4036], ["O", 0.0402, 0.2211, 0.6321], ["Al", 0.2648, 0.4913, 0.7404], ["O", 0.1891, 0.1359, 0.7192], ["Zr", 0.5686, 0.1588, 0.4221], ["O", 0.4414, 0.2648, 0.6592], ["O", 0.7435, 0.4699, 0.6341], ["Al", 0.4618, 0.4178, 0.6922], ["O", 0.5494, 0.6724, 0.5861], ["Al", 0.9675, 0.6999, 0.7656], ["Al", 0.7574, 0.5939, 0.8324], ["Zr", 0.1891, 0.0356, 0.4513], ["Al", 0.1071, 0.7108, 0.8511], ["O", 0.7928, 0.0225, 0.3681], ["O", 0.4171, 0.4698, 0.8317], ["Al", 0.6648, 0.4846, 0.3631], ["Zr", 0.2219, 0.4726, 0.8622], ["Al", 0.485, 0.3633, 0.823], ["Al", 0.6973, 0.7498, 0.4219], ["Al", 0.1314, 0.6781, 0.4696], ["Al", 0.7518, 0.5003, 0.5633], ["O", 0.0964, 0.721, 0.6091], ["Zr", 0.2871, 0.8313, 0.3595], ["O", 0.6625, 0.0376, 0.76], ["Al", 0.6677, 0.7269, 0.6422], ["O", 0.0366, 0.8704, 0.7431], ["O", 0.0028, 0.6793, 0.4363], ["O", 0.8286, 0.6386, 0.3423], ["O", 0.697, 0.1853, 0.3612], ["Zr", 0.1444, 0.9017, 0.574], ["O", 0.6441, 0.5767, 0.4217], ["O", 0.8347, 0.1776, 0.5559], ["O", 0.6716, 0.2761, 0.7098], ["Zr", 0.8526, 0.0686, 0.6256], ["H", 0.5525, 0.7804, 0.2458], ["H", 0.209, 0.3411, 0.288], ["H", 0.15, 0.6522, 0.2164], ["H", 0.7098, 0.3115, 0.3279], ["H", 0.6333, 0.9359, 0.9061], ["H", 0.1289, 0.9171, 0.8898], ["H", 0.3404, 0.1728, 0.8767], ["H", 0.8957, 0.8925, 0.8969]]}, "definitions": "The barrier for holes is the channel's valence edge less the insulator's, and that for electrons is the insulator's conduction edge less the channel's. By our own rule, the glass's valence edge passes over one filled level for every 20 anions, which in oxides usually puts it 0.2 to 0.7 eV under the highest, and with nitrogen can put it further. Its conduction edge passes over up to as many empty levels that are spread over fewer than ten atoms.", "run_times": ["r²SCAN and HSE06 on the channel in our DFT code, 2 runs (3 to 12 atoms): 10 to 58 s each on 16 vCPUs (AMD EPYC).", "melt, quench and vibrations of the glass with PET-MAD, 6 runs (108 atoms): 985 to 3,198 s each on 4 vCPUs (AMD EPYC, Intel Xeon).", "r²SCAN relaxation of the glass in our DFT code, 6 runs (108 atoms): 69 to 282 s each on 16 vCPUs (AMD EPYC, Intel Xeon).", "levels of the glass in our DFT code, once with HSE06 and twice with dielectric-dependent PBE0, 6 runs (108 atoms): 236 to 320 s each on 16 vCPUs (AMD EPYC).", "melt and quench of the film with PET-MAD, 16 runs (147 atoms): 2,376 to 3,524 s each on 4 vCPUs (AMD EPYC).", "relaxation of the sheet on the film with PET-MAD and D3, 16 runs (183 atoms): 466 to 1,079 s each on 4 vCPUs (AMD EPYC).", "r²SCAN+rVV10 relaxation of the stack in our DFT code, 16 runs (183 atoms): 92 to 202 s each on 16 vCPUs (AMD EPYC, Intel Xeon)."]}